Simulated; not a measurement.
{"formula": "LaSc2Te4", "space_group": "Cmcm", "property": "electric field gradients and quadrupole couplings", "method": {"name": "r²SCAN+rVV10", "program": "dft", "known_error": "In our tests on 74 crystals, 83 quadrupole couplings of various elements lay typically 10% from the measured ones, and within 25% four times in five, though small ones can be far off."}, "notes": ["The gradients are for atoms at rest. Vzz is the tensor's principal value of largest size. A coupling is the size of eQVzz/h, for the isotope's tabulated quadrupole moment Q (Stone, IAEA, INDC(NDS)-0833, 2021). A site's number counts its element's sites in the structure's order.", "Spin–orbit coupling is left out, which can move the gradients at and beside Te. In our tests it moved some heavy elements' by next to nothing, and Bi's in Bi₂Se₃ by over half."], "caution": "Some of these results are doubtful; see the notes after them.", "values": {"sites": {"La": {"Vzz_1e21_V_per_m2": 10.6, "asymmetry": 0.87, "isotope": "139La", "quadrupole_coupling_size_MHz": 52.6, "highest_NQR_line_MHz": 10.4}, "Sc": {"Vzz_1e21_V_per_m2": -0.77, "asymmetry": 0.07, "Vzz_axis": "along c", "isotope": "45Sc", "quadrupole_coupling_size_MHz": 4.08, "highest_NQR_line_MHz": 0.874}, "Te1": {"Vzz_1e21_V_per_m2": -3.01, "asymmetry": 0.26}, "Te2": {"Vzz_1e21_V_per_m2": -4.57, "asymmetry": 0.51}, "Te3": {"Vzz_1e21_V_per_m2": -5.57, "asymmetry": 0.29}}}, "structure": {"cell": {"a": 4.253, "b": 13.707, "c": 14.364}, "sites": [["La", "4c", 0, 0.1206, 0.25], ["Sc", "8f", 0, 0.371, 0.063], ["Te", "4a", 0, 0, 0], ["Te", "4c", 0, 0.4459, 0.25], ["Te", "8f", 0, 0.2694, 0.6153]], "relaxed_in": "r²SCAN+rVV10", "starting_structure": "a calculated one from the Alexandria database"}, "ground_state": {"method": "r²SCAN+rVV10", "program": "dft", "energy_above_hull_meV_per_atom": 33, "magnetic_order": "none"}, "notes_on_the_results": {"notes": ["At La, Te1, Te2 and Te3, a coarser mesh of k-points may change the gradient by up to a quarter, or by 0.04 × 10²¹ V/m² where it is small.", "Where the asymmetry is near 1, Vzz's sign and axis say little."]}, "run_times": {"this_property": ["r²SCAN+rVV10 single point with electric field gradients, 2 runs (14 atoms): 20 s (240 k-points) and 27 s (450 k-points) on 16 vCPUs (AMD EPYC)."]}}